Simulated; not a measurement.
{"formula": "Nb3Ge", "space_group": "Pm-3n", "property": "magnetic order and moments", "units": {"net spin moment": "μB per formula unit"}, "notes": ["A hybrid's magnetic order is among a few collinear orders from r²SCAN's search.", "A ground state's net spin moment is of the spins alone.", "A ground state's magnetic order is among collinear orders.", "The starting structure is a calculated one from the Materials Project, with 8 atoms in the primitive cell.", "Each ground state has the lowest of a few collinear magnetic orders, which needn't be the real crystal's.", "A method without structure_from relaxed the crystal itself. Its time sums all of its runs on this crystal, with any search of magnetic orders. A method with structure_from starts from that ground state, whose runs its time leaves out, and so does one with relaxed_again_from, which then relaxes the crystal by its own method. Runs on elements and free atoms, which many crystals share, are mostly left out too. Machines differ, so like runs' times can differ severalfold. K-points are counted before symmetry."], "calculated": {"the local density approximation": [{"method": "LDA", "program": "our DFT code", "values": {"magnetic order": "none", "net spin moment": 0.0}, "vCPU_hours": 0.18, "longest_run": "Our DFT code, LDA single point (16 atoms, 128 k-points, spin-polarised, light settings): 29 s on 4 vCPUs (Intel Xeon)"}], "GGAs": [{"method": "AM05", "program": "VASP 6.6.1", "values": {"magnetic order": "none", "net spin moment": 0.0}}, {"method": "BLYP", "program": "our DFT code", "values": {"magnetic order": "none", "net spin moment": 0.0}, "vCPU_hours": 0.19, "longest_run": "Our DFT code, BLYP single point (16 atoms, 128 k-points, spin-polarised, light settings): 25 s on 4 vCPUs (Intel Xeon)"}, {"method": "PBE", "program": "our DFT code", "values": {"magnetic order": "none", "net spin moment": 0.0}, "vCPU_hours": 0.19, "longest_run": "Our DFT code, PBE single point (16 atoms, 128 k-points, spin-polarised, light settings): 30 s on 4 vCPUs (Intel Xeon)"}, {"method": "PBEsol", "program": "our DFT code", "values": {"magnetic order": "none", "net spin moment": 0.0}, "vCPU_hours": 0.17, "longest_run": "Our DFT code, PBEsol single point (16 atoms, 128 k-points, spin-polarised, light settings): 24 s on 4 vCPUs (Intel Xeon)"}, {"method": "revPBE", "program": "our DFT code", "values": {"magnetic order": "none", "net spin moment": 0.0}, "vCPU_hours": 0.2, "longest_run": "Our DFT code, revPBE single point (16 atoms, 128 k-points, spin-polarised, light settings): 24 s on 4 vCPUs (Intel Xeon)"}, {"method": "RPBE", "program": "our DFT code", "values": {"magnetic order": "none", "net spin moment": 0.0}, "vCPU_hours": 0.19, "longest_run": "Our DFT code, RPBE single point (16 atoms, 128 k-points, spin-polarised, light settings): 25 s on 4 vCPUs (Intel Xeon)"}], "GGAs with dispersion forces": [{"method": "BEEF-vdW", "program": "VASP 6.6.1", "values": {"magnetic order": "none", "net spin moment": 0.0}}, {"method": "optB86b-vdW", "program": "VASP 6.6.1", "values": {"magnetic order": "none", "net spin moment": 0.0}}, {"method": "optB88-vdW", "program": "VASP 6.6.1", "values": {"magnetic order": "none", "net spin moment": 0.0}}, {"method": "PBE+D3", "program": "our DFT code", "values": {"magnetic order": "none", "net spin moment": 0.0}, "vCPU_hours": 0.19, "longest_run": "Our DFT code, PBE+D3 single point (16 atoms, 128 k-points, spin-polarised, light settings): 25 s on 4 vCPUs (Intel Xeon)"}, {"method": "rev-vdW-DF2", "program": "VASP 6.6.1", "values": {"magnetic order": "none", "net spin moment": 0.0}}, {"method": "revPBE+D3", "program": "our DFT code", "values": {"magnetic order": "none", "net spin moment": 0.0}, "vCPU_hours": 0.21, "longest_run": "Our DFT code, revPBE+D3 single point (16 atoms, 128 k-points, spin-polarised, light settings): 29 s on 4 vCPUs (Intel Xeon)"}, {"method": "rVV10", "program": "VASP 6.6.1", "values": {"magnetic order": "none", "net spin moment": 0.0}}, {"method": "vdW-DF-cx", "program": "VASP 6.6.1", "values": {"magnetic order": "none", "net spin moment": 0.0}}, {"method": "vdW-DF2", "program": "VASP 6.6.1", "values": {"magnetic order": "none", "net spin moment": 0.0}}, {"method": "vdW-DF3-opt2", "program": "VASP 6.6.1", "values": {"magnetic order": "none", "net spin moment": 0.0}}], "meta-GGAs": [{"method": "LAK", "program": "VASP 6.6.1", "qualified_as": {"magnetic order": "with moments that are too faint to trust"}, "values": {"magnetic order": "ferromagnetic", "net spin moment": 0.7}}, {"method": "MS2", "program": "VASP 6.6.1", "values": {"magnetic order": "none", "net spin moment": 0.0}}, {"method": "OFR2", "program": "VASP 6.6.1", "values": {"magnetic order": "none", "net spin moment": 0.0}}, {"method": "revTPSS", "program": "VASP 6.6.1", "values": {"magnetic order": "none", "net spin moment": 0.0}}, {"method": "r²SCAN", "program": "our DFT code", "qualified_as": {"magnetic order": "undecided"}, "values": {"magnetic order": "ferromagnetic", "net spin moment": 0.51}, "vCPU_hours": 0.37, "longest_run": "Our DFT code, r²SCAN single point (16 atoms, 128 k-points, spin-polarised, light settings): 34 s on 4 vCPUs (Intel Xeon)"}, {"method": "r²SCAN", "program": "VASP 6.6.1", "qualified_as": {"magnetic order": "undecided"}, "values": {"magnetic order": "ferromagnetic", "net spin moment": 0.56}}, {"method": "r²SCAN+D3", "program": "our DFT code", "qualified_as": {"magnetic order": "undecided"}, "values": {"magnetic order": "ferromagnetic", "net spin moment": 0.5}, "vCPU_hours": 0.33, "longest_run": "Our DFT code, r²SCAN+D3 single point (16 atoms, 128 k-points, spin-polarised, light settings): 30 s on 4 vCPUs (Intel Xeon)"}, {"method": "r²SCAN+D4", "program": "our DFT code", "qualified_as": {"magnetic order": "undecided"}, "values": {"magnetic order": "ferromagnetic", "net spin moment": 0.51}, "vCPU_hours": 0.3, "longest_run": "Our DFT code, r²SCAN+D4 single point (16 atoms, 128 k-points, spin-polarised, light settings): 36 s on 4 vCPUs (Intel Xeon)"}, {"method": "r²SCAN+rVV10", "program": "our DFT code", "qualified_as": {"magnetic order": "undecided"}, "values": {"magnetic order": "ferromagnetic", "net spin moment": 0.5}, "vCPU_hours": 0.43, "longest_run": "Our DFT code, r²SCAN+rVV10 single point (8 atoms, 686 k-points, spin-polarised): 24 s on 4 vCPUs (Intel Xeon)"}, {"method": "SCAN", "program": "VASP 6.6.1", "values": {"magnetic order": "none", "net spin moment": 0.0}}], "hybrid functionals": [{"method": "B3LYP", "program": "our DFT code", "values": {"magnetic order": "none", "net spin moment": 0.0}, "vCPU_hours": 1.3, "longest_run": "Our DFT code, B3LYP single point (8 atoms, 5×5×5 k-mesh): 77 s on 16 vCPUs (Intel Xeon)"}, {"method": "HSE06", "program": "our DFT code", "qualified_as": {"magnetic order": "with moments that are too faint to trust"}, "values": {"magnetic order": "ferromagnetic", "net spin moment": 0.71}, "vCPU_hours": 1.8, "longest_run": "Our DFT code, HSE06 relaxation (8 atoms, 5×5×5 k-mesh, spin-polarised, 4 steps): 2.6 min on 16 vCPUs (AMD EPYC)"}, {"method": "HSE06+D3", "program": "our DFT code", "qualified_as": {"magnetic order": "with moments that are too faint to trust"}, "values": {"magnetic order": "ferromagnetic", "net spin moment": 0.71}, "vCPU_hours": 2.3, "longest_run": "Our DFT code, HSE06+D3 relaxation (8 atoms, 5×5×5 k-mesh, spin-polarised, 5 steps): 4.2 min on 16 vCPUs (Intel Xeon)"}, {"method": "HSEsol", "program": "our DFT code", "qualified_as": {"magnetic order": "with moments that are too faint to trust"}, "values": {"magnetic order": "ferromagnetic", "net spin moment": 0.71}, "vCPU_hours": 1.8, "longest_run": "Our DFT code, HSEsol relaxation (8 atoms, 5×5×5 k-mesh, spin-polarised, 5 steps): 3.0 min on 16 vCPUs (AMD EPYC)"}, {"method": "PBE0", "program": "our DFT code", "values": {"magnetic order": "none", "net spin moment": 0.0}, "vCPU_hours": 1.4, "longest_run": "Our DFT code, PBE0 relaxation (8 atoms, 5×5×5 k-mesh, 5 steps): 96 s on 16 vCPUs (Intel Xeon)"}, {"method": "r²SCAN0", "program": "our DFT code", "qualified_as": {"magnetic order": "with moments that are too faint to trust"}, "values": {"magnetic order": "ferromagnetic", "net spin moment": 0.71}, "vCPU_hours": 3.1, "longest_run": "Our DFT code, r²SCAN0 relaxation (8 atoms, 5×5×5 k-mesh, spin-polarised, 5 steps): 4.4 min on 16 vCPUs (AMD EPYC)"}, {"method": "r²SCANh", "program": "our DFT code", "qualified_as": {"magnetic order": "with moments that are too faint to trust"}, "values": {"magnetic order": "ferromagnetic", "net spin moment": 0.71}, "vCPU_hours": 1.3, "longest_run": "Our DFT code, r²SCANh relaxation (8 atoms, 5×5×5 k-mesh, spin-polarised, 4 steps): 89 s on 16 vCPUs (AMD EPYC)"}]}}